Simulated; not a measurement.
{"formula": "Mg2HgZnS4", "space_group": "I-42m", "property": "infrared spectrum", "method": {"name": "r²SCAN, from the harmonic vibrations at Γ and the Born charges", "program": "dft", "known_error": "In our tests of r²SCAN on 200 measured infrared and Raman lines of 41 crystals, half of the frequencies were within 1.6% and nine in ten within 7%, soft ones worst, but no intensity was compared with a measurement."}, "notes": ["By symmetry, the optical modes are 2A1 + 2B1, seen in Raman spectra alone; 4B2 + 6E, seen in both Raman and infrared spectra; and A2, seen in neither.", "Only a few kinds of bond are examined in naming a mode's motion, so it may also stretch others.", "The lines are at their harmonic, transverse frequencies. Stability away from Γ wasn't calculated. Intensities are areas, averaged over directions and for a mole of the formula as it's written. A relative one has the largest as 100, and is null where symmetry forbids the line. Brackets give the direction of the field that is absorbed. Only the main shares of the kinetic energy are given.", "The values leave out spin–orbit coupling.", "The remaining notes are on the crystal's structure and ground state.", "The gap in r²SCAN is typically 20 to 30% too narrow, by our tests."], "caution": "Some of these results are doubtful; see the notes after them.", "values": {"infrared_active_lines": 10, "strongest_line_cm-1": 349, "its_intensity_km_per_mol": 788, "total_intensity_km_per_mol": 2791, "highest_polar_longitudinal_frequency_cm-1": 398, "lines": [{"frequency_cm-1": 50, "symmetry": "B2 (∥ c)", "relative_intensity": 1, "raman_active": true, "kinetic_energy": "Hg 47%, Zn 34%, S 16%"}, {"frequency_cm-1": 64, "symmetry": "E (⊥ c)", "relative_intensity": 4, "raman_active": true, "kinetic_energy": "Hg 44%, S 30%, Mg 23%"}, {"frequency_cm-1": 120, "symmetry": "E (⊥ c)", "relative_intensity": 0, "raman_active": true, "kinetic_energy": "Zn 58%, S 23%, Mg 16%"}, {"frequency_cm-1": 145, "symmetry": "B1", "relative_intensity": null, "raman_active": true, "kinetic_energy": "Mg 58%, S 42%"}, {"frequency_cm-1": 203, "symmetry": "B2 (∥ c)", "relative_intensity": 23, "raman_active": true, "kinetic_energy": "S 47%, Zn 38%"}, {"frequency_cm-1": 218, "symmetry": "E (⊥ c)", "relative_intensity": 24, "raman_active": true, "kinetic_energy": "S 69%, Mg 22%"}, {"frequency_cm-1": 258, "symmetry": "E (⊥ c)", "relative_intensity": 96, "raman_active": true, "kinetic_energy": "S 60%, Zn 22%, Mg 17%", "motion": "stretches Zn–S"}, {"frequency_cm-1": 273, "symmetry": "A1", "relative_intensity": null, "raman_active": true, "kinetic_energy": "S 100%"}, {"frequency_cm-1": 275, "symmetry": "A2", "relative_intensity": null, "raman_active": false, "kinetic_energy": "S 100%", "motion": "stretches Mg–S"}, {"frequency_cm-1": 295, "symmetry": "B2 (∥ c)", "relative_intensity": 8, "raman_active": true, "kinetic_energy": "S 70%, Mg 18%", "motion": "stretches Zn–S"}, {"frequency_cm-1": 302, "symmetry": "A1", "relative_intensity": null, "raman_active": true, "kinetic_energy": "S 100%", "motion": "stretches Zn–S"}, {"frequency_cm-1": 333, "symmetry": "B2 (∥ c)", "relative_intensity": 90, "raman_active": true, "kinetic_energy": "Mg 60%, S 39%", "motion": "stretches Mg–S"}, {"frequency_cm-1": 334, "symmetry": "E (⊥ c)", "relative_intensity": 8, "raman_active": true, "kinetic_energy": "Mg 58%, S 41%", "motion": "stretches Mg–S"}, {"frequency_cm-1": 347, "symmetry": "B1", "relative_intensity": null, "raman_active": true, "kinetic_energy": "S 58%, Mg 42%", "motion": "stretches Mg–S"}, {"frequency_cm-1": 349, "symmetry": "E (⊥ c)", "relative_intensity": 100, "raman_active": true, "kinetic_energy": "Mg 52%, S 48%", "motion": "stretches Mg–S"}]}, "structure": {"cell": {"a": 5.691, "c": 11.155}, "sites": [["Mg", "4d", 0, 0.5, 0.25], ["Hg", "2a", 0, 0, 0], ["Zn", "2b", 0, 0, 0.5], ["S", "8i", 0.2326, 0.2326, 0.374]], "relaxed_in": "r²SCAN", "starting_structure": "a calculated one from the Alexandria database"}, "ground_state": {"method": "r²SCAN", "program": "dft", "energy_above_hull_meV_per_atom": 29, "magnetic_order": "none"}, "notes_on_the_results": {"notes": ["The second strongest line, at 258 cm⁻¹, is 96% as strong as the strongest, so a small error could make them change places.", "The Born charges, as means over directions and each element's atoms, are 1.95 for Mg, 2.40 for Hg, 2.02 for Zn and −2.08 for S."]}, "run_times": {"this_property": ["r²SCAN DFPT Γ-point phonons, permittivity and Born charges with their ground state (8 atoms, 75 k-points, further k-points of its own for the field's response): 23 s on 16 vCPUs (AMD EPYC)."]}}